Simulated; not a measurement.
{"formula": "CuI", "space_group": "P-3m1", "property": "Seebeck coefficient against doping and temperature", "of": {"carriers": "electrons"}, "method": {"name": "Boltzmann equation at a constant relaxation time, on r²SCAN's bands with spin–orbit coupling and without rVV10", "program": "The DFT code and BoltzTraP2 26.3.1", "known_error": "In our only tests with gaps over 1 eV in r²SCAN, on three oxides and TiCoSb, whose gaps reach 2.2 eV, it fell short of all 14 measured coefficients, typically by a third."}, "notes": ["BoltzTraP2 interpolated the bands from 92 k-points that symmetry leaves distinct, and misses further points near the edges by about 1 meV.", "Each mass is that of one parabolic band with as many electrons and the same conductivity or Seebeck coefficient.", "The values without an axis are for grains of all orientations side by side.", "While one sign of carrier conducts, the coefficient depends on how the relaxation time changes with energy, and not on its length. The second set of values has scattering in proportion to the density of states, which in doped crystals missed measurements by more, nearly always falling short, and sometimes had the wrong sign.", "Doping only moves the Fermi level in the static crystal's bands, which is crude at 10²¹ per cm³. Phonon drag and polarons are left out, and whether the crystal can be so doped or so heated isn't calculated.", "The remaining notes are on the crystal's structure and ground state.", "r²SCAN binds monovalent Cu in halides too weakly against divalent Cu and the metal, by 0.3 to 0.5 eV for each Cu atom in our tests against measurement. So it makes the real CuCl, CuBr and CuI unstable, and halides with less Cu too stable.", "r²SCAN+rVV10 puts Cu's and Ag's filled d levels too high, so such a compound's gap is typically 1 to 2 eV too narrow, and can close.", "With spin–orbit coupling a gap in r²SCAN+rVV10 is usually too narrow, so it needn't be nearer the real one than the gap without."], "caution": "Some of these results are doubtful; see the notes after them.", "structure": {"cell": {"a": 4.095, "c": 7.211}, "sites": [["Cu", "2d", "1/3", "2/3", 0.0927], ["I", "2d", "1/3", "2/3", 0.7356]], "relaxed_in": "r²SCAN+rVV10", "starting_structure": "a calculated one from the Open Quantum Materials Database"}, "values": {"net_doping_per_cm3": [1e+18, 1e+19, 1e+20, 1e+21], "seebeck_coefficient_microvolt_per_K": {"300 K": [-319, -141, -39, null], "600 K": [-411, -221, -82, null], "900 K": [-475, -282, -134, null]}, "seebeck_coefficient_with_scattering_by_density_of_states_microvolt_per_K": {"300 K": [-267, -100, -17, null], "600 K": [-356, -169, -35, null], "900 K": [-408, -215, -55, null]}, "seebeck_coefficient_by_axis_microvolt_per_K": {"a": {"300 K": [-317, -139, -37, null], "600 K": [-408, -218, -79, null], "900 K": [-471, -279, -132, null]}, "c": {"300 K": [-321, -142, -41, null], "600 K": [-414, -224, -85, null], "900 K": [-479, -286, -136, null]}}, "conductivity_over_relaxation_time_1e18_per_ohm_m_s": {"300 K": [0.11, 1.1, 9.0, null], "600 K": [0.1, 1.0, 8.7, null], "900 K": [0.096, 0.95, 8.4, null]}, "conductivity_over_relaxation_time_by_axis_1e18_per_ohm_m_s": {"a": {"300 K": [0.089, 0.86, 6.9, null], "600 K": [0.082, 0.8, 6.7, null], "900 K": [0.076, 0.74, 6.4, null]}, "c": {"300 K": [0.15, 1.5, 13, null], "600 K": [0.14, 1.4, 13, null], "900 K": [0.14, 1.4, 12, null]}}, "fermi_level_above_the_conduction_band_bottom_eV": {"300 K": [-0.03, 0.06, 0.27, null], "600 K": [-0.12, 0.02, 0.26, null], "900 K": [-0.23, -0.04, 0.23, null]}, "conductivity_mass_in_electron_masses": {"300 K": [0.26, 0.26, 0.31, null], "600 K": [0.27, 0.28, 0.32, null], "900 K": [0.29, 0.3, 0.34, null]}, "seebeck_mass_in_electron_masses": {"300 K": [0.26, 0.26, 0.28, null], "600 K": [0.26, 0.27, 0.31, null], "900 K": [0.29, 0.29, 0.37, null]}, "highest_power_factor_over_relaxation_time_1e10_W_per_m_K2_s": {"300 K": 4.0, "600 K": 19, "900 K": 41}, "doping_at_that_power_factor_per_cm3": {"300 K": 3e+20, "600 K": 4e+20, "900 K": 5e+20}, "seebeck_coefficient_at_that_power_factor_microvolt_per_K": {"300 K": -41, "600 K": -82, "900 K": -114}, "with_a_coefficient_of_at_least_100_microvolt_per_K": {"highest_power_factor_over_relaxation_time_1e10_W_per_m_K2_s": {"300 K": 2.1, "600 K": 5.9}, "doping_at_that_power_factor_per_cm3": {"300 K": 1e+19, "600 K": 4e+19}, "seebeck_coefficient_at_that_power_factor_microvolt_per_K": {"300 K": -131, "600 K": -127}}, "gap_of_these_bands_eV": 1.91}, "ground_state": {"method": "r²SCAN+rVV10", "program": "dft", "energy_above_hull_meV_per_atom": 13, "magnetic_order": "none"}, "notes_on_the_results": {"notes": ["The bands have a gap of 1.91 eV, against a gap of 2.14 eV without spin–orbit coupling.", "Within 0.3 eV of their bottom, the conduction bands have minima at Γ (one valley).", "A null Seebeck coefficient at one doping is where the Fermi level would lie over 0.5 eV beyond the gap, which wasn't calculated.", "The highest power factor is sought among the dopings of 10¹⁷ to 10²¹ per cm³ that give the coefficient the carriers' own sign, and leave the Fermi level within 0.5 eV of the gap. At 300, 600 and 900 K it is still rising at one of those limits. At 300 and 600 K its coefficient is under 100 μV/K in size, so the carriers' own conduction of heat would leave a poor thermoelectric."]}, "run_times": {"this_property": ["r²SCAN single point, 2 runs (4 atoms): 6 s (144 k-points) and 7 s (405 k-points) on 4 vCPUs (AMD EPYC).", "r²SCAN single point with band energies, 2 runs (4 atoms, 144 k-points): 5 s (bands at 3 k-points) and 7 s (bands at 69 k-points) on 4 vCPUs (AMD EPYC).", "r²SCAN+SOC single point with band energies, 3 runs (4 atoms, 144 k-points): from 21 s (bands at 19 k-points) to 48 s (bands at 50 k-points) on 4 vCPUs (Intel Xeon), summing to 95 s.", "BoltzTraP2, band interpolation and Boltzmann transport (4 atoms, 7 bands, 92 irreducible k-points): 6 s on 4 vCPUs (AMD EPYC).", "BoltzTraP2, band interpolation and search for valleys (4 atoms, 7 bands, 92 irreducible k-points): 4 s on 4 vCPUs (AMD EPYC).", "Together these used 8.7 vCPU-minutes."]}}